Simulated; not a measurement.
{"formula": "Cs3IrF6", "space_group": "C2/m", "property": "refractive index and optical absorption", "method": {"name": "r²SCAN by independent particles, moved to HSE06's gap, without excitons, local fields, phonons or spin–orbit coupling", "program": "dft", "known_error": "In our tests on 54 crystals with direct gaps over 1.2 eV, it missed the refractive index measured below the gap by 3% on average, while Abbe numbers were about a quarter too high, and absorption near the edge was often only half the measured."}, "notes": ["If p, d or f levels of Ir form a band edge, spin–orbit coupling mixes them, which can brighten a weak or forbidden transition, though not one that parity forbids, and can shrink the spread between polarisations.", "If this gap lies between the filled and the empty d levels of Ir, excitations within that shell can absorb light far below it.", "The onsets share the error of HSE06's gap. We have no test on such crystals, and in our tests on nine compounds of Pd, Pt or Ir without moments, none an oxide, fluoride or chloride, HSE06 missed the measured gap by 0.3 eV on average, either way.", "Coordinates of k are in the reciprocal axes of the conventional cell.", "The remaining notes are on the crystal's structure and ground state.", "In our tests on compounds of Rh, Ir, Pd, Pt or Au with oxygen or a halogen, the gap in r²SCAN was typically 30 to 50% narrower than HSE06's, which may itself be too wide.", "With spin–orbit coupling a gap in r²SCAN is usually too narrow, so it needn't be nearer the real one than the gap without."], "caution": "Some of these results are doubtful; see the notes after them.", "values": {"refractive_index_at_long_wavelengths": 1.56, "electronic_permittivity": 2.43, "refractive_index_at_589_nm": 1.57, "birefringence_at_long_wavelengths": 0.004, "birefringence_at_589_nm": 0.004, "abbe_number": 71, "onset_of_direct_absorption_at_1_per_μm_eV": 6.38, "onset_above_band_gap_eV": 1.7, "onset_of_direct_absorption_at_10_per_μm_eV": 8.76, "direct_absorption_at_589_nm_per_μm": 0, "efficiency_of_an_ideal_solar_cell_0.5_μm_thick_by_direct_absorption_percent": 0.0}, "structure": {"cell": {"a": 11.381, "b": 6.5, "c": 6.986, "beta": 123.42}, "sites": [["Cs", "2a", 0, 0, 0], ["Cs", "4i", 0.2377, 0, 0.7321], ["Ir", "2d", 0, 0.5, 0.5], ["F", "4i", 0.2985, 0, 0.2256], ["F", "8j", 0.0433, 0.2823, 0.3412]], "relaxed_in": "r²SCAN", "starting_structure": "a calculated one from the Alexandria database"}, "ground_state": {"method": "r²SCAN", "program": "dft", "energy_above_hull_meV_per_atom": 8, "magnetic_order": "none"}, "notes_on_the_results": {"notes": ["Every transition is moved up by 1.62 eV, which makes the least direct gap 4.74 eV, as in HSE06. The band gap in HSE06 is 4.68 eV, and without phonons nothing is absorbed between the two.", "The transition across r²SCAN's least direct gap, at the zone-boundary point k = (0.5, 0.5, −0.5), is forbidden or nearly so: its Kane energy 2|p|²/m is under 0.01 eV. No transition at that point up to 3.0 eV higher has a mean Kane energy of 1 eV.", "Direct absorption that is under 1 per μm, but can still matter in a thick piece, begins at the least direct gap of 4.74 eV.", "Some polarisation reaches 1 per μm at 4.86 eV, but from 4.91 to 6.24 eV none does, and only at 6.68 eV do they all. The first polarisation lies at 50° from c and the last along a, 72° apart. In between, the strongest absorption falls back to 0.00 per μm, at 5.13 eV.", "Up to 12 eV, the mean ε₂, smoothed by 0.1 eV, has peaks of 0.25 at 7.0 eV, 2.9 at 9.1 eV, 4.2 at 9.9 eV and 1.6 at 11.0 eV.", "Spin–orbit coupling, which is left out, narrows the least direct gap by 0.46 eV, and may move the onsets by as much.", "A weaker band lies below the main absorption, and the onset at 1 per μm may be either's."]}, "run_times": {"this_property": ["HSE06 single point with band energies (10 atoms, 3×3×3 k-mesh, bands at 6 k-points): 9 s on 16 vCPUs (AMD EPYC).", "r²SCAN single point with independent-particle optics (10 atoms, 72 k-points, 36-point k-mesh for the optics, 90 bands, k·p interpolation between the k-points): 37 s on 4 vCPUs (Intel Xeon).", "r²SCAN single point with independent-particle optics (10 atoms, 72 k-points, 1 k-point for the optics, 25 empty bands): 13 s on 4 vCPUs (Intel Xeon).", "Together these used 5.7 vCPU-minutes."]}}